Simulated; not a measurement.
{"formula": "InN", "space_group": "P6_3mc", "property": "point defect", "of": {"defect": "Sn on In's site"}, "method": {"name": "HSE06 supercell at one k-point, with the atoms relaxed from where r²SCAN left them after a search in PBEsol, and corrected for its size, with r²SCAN's changes of energy in a larger supercell of 140 atoms", "program": "VASP 6.6.1, with our DFT code for the band gap and the permittivities, and pydefect 0.10.1 for the correction", "known_error": "Twenty donors' levels were 0.13 eV from measured ones on average, but the eight deeper than 0.1 eV were 0.3 off and the worst 1.2; those tests had no larger supercell, no relaxation in the hybrid and no host whose gap r²SCAN closes."}, "notes": ["Charges from +1 to −1 were calculated, in a supercell of 72 atoms whose images lie 10.6 Å apart. There, at one mean-value k-point, away from Γ, VASP relaxed eight defect structures with PBEsol, and then, with r²SCAN, the best at each charge that the defect held. A relaxation stops, often at its first step in the second functional, once it is predicted to gain under 4 meV more in the first or 8 meV in the second, and that gain is counted. One that runs out of steps may have up to 50 meV left. The size correction (after Kumagai and Oba) uses a static permittivity of 13.3 to 15.8 by axis, from our DFT code's perturbation theory with r²SCAN. That functional gives this crystal a direct gap of only 0.07 eV, so the permittivity is a rough one, from a coarse k-mesh that avoids the points of high symmetry.", "A shallow level's depth isn't the hybrid's own, since the model takes its mass and permittivity from the study in r²SCAN."], "caution": "Some of these results are doubtful; see the notes after them.", "values": {"host_band_gap_eV": 0.67, "stable_charges": [1, 0], "further_charges_may_be_stable": true, "transition_levels": [{"charges": "+1/0", "above_valence_band_eV": 0.67, "below_conduction_band_eV": 0.0, "kind": "shallow donor"}]}, "structure": {"cell": {"a": 3.548, "c": 5.722}, "sites": [["In", "2b", "1/3", "2/3", 0], ["N", "2b", "1/3", "2/3", 0.3794]], "relaxed_in": "r²SCAN", "starting_structure": "a measured one from the Crystallography Open Database"}, "ground_state": {"method": "r²SCAN", "program": "our DFT code", "energy_above_hull_meV_per_atom": 0, "magnetic_order": "none"}, "notes_on_the_results": {"notes": ["VASP then relaxed the perfect cell and two of the defect's structures in HSE06, on the same lattice. The perfect cell's atoms moved by up to 0.01 Å, which gained 0.00 eV, and the defect's structures were given the same moves beforehand. The valence-band top is the perfect cell's highest level, moved by r²SCAN's step from its k-point to the true top, and the gap of 0.7 eV is HSE06's by our DFT code.", "With r²SCAN, VASP also relaxed the states that are stable or nearly so in a larger supercell, of 140 atoms whose images lie 13.6 Å apart, and corrected them likewise. That changed their energies by −0.03 eV at +1. HSE06 wasn't run in that cell, and its energies at those charges are given the same changes.", "As the Fermi level rises through the gap, the defect's charge goes from +1 to 0. (+1/0) is shallow: no deeper state of its electron was found, and a hydrogen-like model with a calculated band mass of 0.062 free-electron masses binds it by under 0.01 eV. No negative state was found to be stable in the gap.", "Counting from the valence-band top, the study from r²SCAN's energies, in the same gap, has (+1/0) shallow, under 0.01 eV from the conduction-band bottom by a hydrogen-like model.", "At a charge of +1, it has 4 N at 2.09 Å, where In had 4 N at 2.16 Å.", "In HSE06 some of the charge is in a band at a charge of 0, so that state is left out.", "The defect's own relaxation in HSE06 gained 0.00 eV at +1.", "These further numbers aren't settled. A state at a charge of 0 isn't counted, since some of the charge is in a band. If it is counted, then by HSE06's own states, at +1 and 0, (+1/0) lies 1.09 eV inside the conduction band. The energy of so spread an electron depends on the cell. At its one k-point, the perfect crystal's lowest empty level lies 1.37 eV above the conduction-band bottom, and the electron gains up to 0.12 eV by exchange with itself.", "A DX centre isn't ruled out, since the search has missed that deep state of charge −1 in other such donors. With so narrow a gap in r²SCAN the bands are far from parabolic, so the band mass is rough, and so is a shallow level's depth. Only the nearest neighbours are listed, so longer bonds may be left out.", "The remaining notes are on the crystal's structure and ground state.", "In r²SCAN, a gap as narrow as this crystal's is often half the real one, or less."]}, "run_times": {"this_property": ["Our DFT code, r²SCAN single point, 2 runs (4 atoms): 3 s (196 k-points) and 9 s (4,332 k-points) on 4 vCPUs (AMD EPYC).", "Our DFT code, HSE06 single point with band energies, 2 runs (4 atoms, 320 k-points): 15 s (bands at 1 k-point) and 22 s (bands at 3 k-points) on 16 vCPUs (AMD EPYC).", "Our DFT code, r²SCAN single point with band energies (4 atoms, 320 k-points, bands at 4 k-points): 4 s on 4 vCPUs (AMD EPYC).", "Our DFT code, r²SCAN DFPT permittivity and Born charges with their ground state (4 atoms, 144 k-points): 38 s on 4 vCPUs (AMD EPYC).", "Our DFT code, r²SCAN DFPT Γ-point phonons with their ground state (4 atoms, 144 k-points): 2.7 min on 4 vCPUs (AMD EPYC).", "pydefect, finite-size charge corrections, 9 runs: 2 to 3 s each on 4 vCPUs (AMD EPYC), summing to 20 s.", "Its runs, timed or not, include those on the perfect crystal, and the semilocal search for the defect's structures."]}}